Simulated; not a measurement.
{"subject": "A step of wet etching: the Ge–H bond of Ge(SiH₃)₃–H, attacked in water by H₃O⁺ (hydrolysis), with 3 further water molecules", "context": "The cluster is a free molecule that stands for one site of SiGe, with no lattice to hold it. The etchant is met in acid baths. Clusters and etchants are crossed systematically, so this needn't be a workable etch, and one step's rate isn't a film's etch rate.", "cluster_smiles": "[SiH3][Ge:1]([SiH3])([SiH3])[H:2]", "etchant_smiles": "[OH3+:3]", "numbered_atoms": "1 is the centre, 2 leaves it, and 3 or an atom like it attacks. Protons on N, O, S and halogens are free to move, so the names are of the starting forms.", "total_charge": 1, "method": {"search": "A learned potential (OrbMol-v2), with a correction for the solvent that we fitted to DFT, searched at random for the complexes, intermediates and saddles, with protons passing directly or by way of the other molecules. It kept only paths on which the named etchant breaks the named bond, though a water may bind the centre too, and which leave the cluster's other bonds whole. So an attack by another of the molecules, on another bond or on a capping group may be faster. Most of that search ran on a quicker network that we taught to copy the potential, which then refined the lowest. All structures are closed shells, so no path by way of radicals, or of the solid's own electrons and holes, was searched.", "structures_and_vibrations": "B3LYP-D4 in PySCF, in a C-PCM continuum of water with SMD's radii (but at least 2 Å for metals), then converged the lowest candidates, followed each saddle downhill to both its ends by relaxations in short steps, and gave the vibrations, by differences of its forces. Its basis is def2-SVP on H to F, and def2-TZVP on heavier atoms without the main groups' f functions, with diffuse functions on N, chalcogens and halogens. Every structure, vibration and energy here is from DFT or beyond. ", "energies": "Final energies are single points by PySCF, in the def2-TZVPD basis with density fitting, in SMD's continuum of water at 25 °C, with SMD18's radii for Br and I and at least 2 Å for each metal. Elements past Kr have def2's scalar-relativistic core potentials, and there is no other relativity, no spin–orbit coupling and no counterpoise correction. The second continuum is C-PCM, with 1.2 times the van der Waals radii (1.32 Å for H, and at least 2.4 Å for metals) and no surface tensions. The values in a vacuum are on the same structures. There most ions with two or more negative charges don't bind their last electrons, which only the basis holds in. CCSD(T) is a composite estimate of its basis limit in a vacuum, with ωB97M-V's solvation energy added: Hartree–Fock in quadruple zeta, MP2's correlation extrapolated from triple and quadruple zeta (both by PySCF), and Psi4's DLPNO-CCSD(T) less its local MP2 in triple zeta, with its normal cut-offs, but for a tight one on pairs and looser ones on triples. The bases are jun-cc-pV(n+d)Z for H, B to F and Al to Cl, cc-pwCVnZ for the d block, and aug-cc-pwCVnZ less its highest diffuse shell for the heavier p block, with core potentials from Cu on. The d block's outer cores and the heavier p block's d shells are correlated, and other cores are frozen. On 14 small reactions of ours, the local approximation was 0.014 eV (0.6% of their mean size) from canonical CCSD(T) on average, and at most 0.04 eV (3%), and bound every complex a little too weakly.", "charges_and_bond_orders": "Charges, Wiberg's bond orders (both in intrinsic atomic orbitals) and frontier levels are ωB97M-V's in SMD. Atoms are numbered by their lines in that point's own structure, and angles are in degrees.", "free_energies": "A free energy adds to each method's energy the zero-point and thermal terms of a rigid rotor and harmonic oscillator, with Grimme's free-rotor entropy for soft modes, at 1 mol/L. Each state is the lowest arrangement that was found for it, with no symmetry number or entropy of conformers, so values are for one bond. Changes of conformer and of hydrogen bonds, the moves of protons away from an intermediate's centre or within the reactants' and products' complexes, and a metal's uptake of water are all taken to be fast.", "barriers_and_rates": "The barrier is the largest rise in free energy along the path, from the separate reactants, their complex, or any intermediate that is reached before that rise's top. B3LYP-D4, with estimated thermal terms, judges which minima off the path are so reached. But where such a minimum seemed deep enough to raise the barrier, and its way in lay within about 30 kJ/mol of that top, ωB97M-V at 25 °C settles it for all methods. Every method's barrier is along the path that is lowest by ωB97M-V, which needn't be its own lowest. Rates are Eyring's, with no tunnelling or recrossing. The continuum is that of pure water at 25 °C at every temperature, which is a rough stand-in for a hot or concentrated bath, and its own entropy is counted in the energy. Bringing molecules together costs a gas's entropy here, so a barrier from the separate reactants probably grows too fast with temperature, by roughly 15 kJ/mol in 100 K, and these rates give no reliable activation energy."}, "known_errors": "These calculations missed their check against measurements, in every method. On 31 measured rates of molecules in water, ωB97M-V's barriers are 13 kJ/mol (17%) off on average, which is over a hundredfold in rate. It orders 49 of 53 clearly different pairs of molecules' rates rightly, but its differences are about as far off as the measured ones are large. Against 19 etch rates of Si, Ge and their compounds, each taken as one site's barrier, it's 27 kJ/mol (30%) off, and orders only 16 of 21 clear pairs rightly, so it doesn't predict selectivities. Its 22 activation energies are 30 kJ/mol (51%) too low on average. No molecule tested an oxidation, fluoride's attack on Si, or any bond of Si or Ge but Si–O, and nothing tested HfO₂, ZrO₂, a low-k film or any III–V compound but AlN. For bonds of Ge, ωB97M-V rightly makes SiGe slower than Si in TMAH, but with a barrier 40 kJ/mol (46%) too high. That of Ge in H₂O₂ is 57 (83%) too high, which wrongly makes it slower than Si there, though it really etches far faster. Water's own path also runs in such a bath, so a barrier above water's doesn't mean that this etchant slows the step. In our own tests, three new searches in place of the one, with an earlier and less thorough way of following them up, moved 102 barriers by 4 kJ/mol (6%) on average, 13 of them by over 10, and by at most 26. Converging and vibrating the structures again in a triple-zeta basis on every atom moved 21 smaller cases' barriers by 1.2 kJ/mol (1.4%) on average, and by at most 4. The forces leave out the grid's response. Adding it, on a finer grid, moved 34 structures' free energies by 0.3 kJ/mol on average (0.4% of a typical barrier), and by at most 3.", "separate_reactants": {"about": "The zero of every level is the cluster alone at 1 mol/L, and the etchant together with its waters at 1 mol/L, each in the continuum.", "cluster": {"centre": "Ge2", "centre's_charge": -0.13, "centre's_neighbours": [{"atoms": "Ge2–H8", "group": "H, which leaves", "length_ang": 1.547, "bond_order": 0.97, "charge": -0.05}, {"atoms": "Ge2–Si1", "group": "SiH₃", "length_ang": 2.391, "bond_order": 0.99, "charge": 0.45, "angle_from_the_leaving_atom": 108}, {"atoms": "Ge2–Si3", "group": "SiH₃", "length_ang": 2.391, "bond_order": 0.99, "charge": 0.45, "angle_from_the_leaving_atom": 109}, {"atoms": "Ge2–Si4", "group": "SiH₃", "length_ang": 2.391, "bond_order": 0.99, "charge": 0.45, "angle_from_the_leaving_atom": 108}], "highest_filled_eV": -9.609, "lowest_empty_eV": 1.008}, "etchant_with_its_waters": {"molecules": "H₃O⁺ + 3 H₂O", "highest_filled_eV": -12.24, "imaginary_modes_counted_as_real_per_cm": ["30i"]}}, "mechanism": "direct: no adduct of the new group was found to lie on the path", "lowest_path_found": [{"point": "the reactants' complex", "molecules": "GeSi₃H₁₀ + H₃O⁺ + 3 H₂O", "free_energy_at_25_C_kJ_per_mol": {"ωB97M-V": 34.8, "PBE0-D3(BJ)": 32.1, "r²SCAN-D4": 35.4, "LC-ωPBE-D3(BJ)": 33.0, "ωB97M-V in C-PCM": 44.7}, "energy_without_thermal_terms_by_ωB97M-V_kJ_per_mol": -22.1, "centre": "Ge2", "centre's_charge": -0.13, "centre's_neighbours": [{"atoms": "Ge2–H5", "group": "H, which leaves", "length_ang": 1.546, "bond_order": 0.96, "charge": -0.06}, {"atoms": "Ge2–Si1", "group": "SiH₃", "length_ang": 2.393, "bond_order": 0.99, "charge": 0.45, "angle_from_the_leaving_atom": 108}, {"atoms": "Ge2–Si3", "group": "SiH₃", "length_ang": 2.392, "bond_order": 0.99, "charge": 0.44, "angle_from_the_leaving_atom": 109}, {"atoms": "Ge2–Si4", "group": "SiH₃", "length_ang": 2.392, "bond_order": 0.99, "charge": 0.44, "angle_from_the_leaving_atom": 110}], "imaginary_modes_counted_as_real_per_cm": ["73i"]}, {"point": "saddle 1", "what": "Between the two ends of its descents, Ge2–O9 forms, Ge2–H5 breaks and H23 moves from O7 to H5.", "unstable_mode_per_cm": "521i", "that_mode_mostly_changes": ["O7–H23"], "free_energy_at_25_C_kJ_per_mol": {"ωB97M-V": 151.1, "PBE0-D3(BJ)": 149.3, "r²SCAN-D4": 142.3, "LC-ωPBE-D3(BJ)": 156.5, "ωB97M-V in C-PCM": 152.8}, "energy_without_thermal_terms_by_ωB97M-V_kJ_per_mol": 99.5, "centre": "Ge2", "centre's_charge": 0.1, "centre's_neighbours": [{"atoms": "Ge2–H5", "group": "H₂, which leaves", "length_ang": 1.825, "bond_order": 0.36, "charge": -0.13}, {"atoms": "Ge2–Si1", "group": "SiH₃", "length_ang": 2.402, "bond_order": 0.96, "charge": 0.49, "angle_from_the_leaving_atom": 85}, {"atoms": "Ge2–Si3", "group": "SiH₃", "length_ang": 2.397, "bond_order": 0.97, "charge": 0.48, "angle_from_the_leaving_atom": 97}, {"atoms": "Ge2–Si4", "group": "SiH₃", "length_ang": 2.396, "bond_order": 0.97, "charge": 0.49, "angle_from_the_leaving_atom": 97}, {"atoms": "Ge2–O9", "group": "OH₂", "length_ang": 2.379, "bond_order": 0.22, "charge": -0.73, "hydrogen_bonds_accepted": 0, "angle_from_the_leaving_atom": 174}], "other_changing_bonds": [{"atoms": "H5–H23", "length_ang": 0.91, "bond_order": 0.51}, {"atoms": "O7–H23", "length_ang": 1.403, "bond_order": 0.28}]}, {"point": "the products' complex", "molecules": "GeSi₃H₁₁O⁺ + H₂ + 3 H₂O", "free_energy_at_25_C_kJ_per_mol": {"ωB97M-V": 43.8, "PBE0-D3(BJ)": 47.5, "r²SCAN-D4": 43.4, "LC-ωPBE-D3(BJ)": 48.6, "ωB97M-V in C-PCM": 45.7}, "energy_without_thermal_terms_by_ωB97M-V_kJ_per_mol": 2.6, "centre": "Ge2", "centre's_charge": 0.26, "centre's_neighbours": [{"atoms": "Ge2–H5", "group": "H₂, which leaves", "length_ang": 5.002, "bond_order": 0, "charge": 0.01}, {"atoms": "Ge2–Si1", "group": "SiH₃", "length_ang": 2.406, "bond_order": 0.97, "charge": 0.45}, {"atoms": "Ge2–Si3", "group": "SiH₃", "length_ang": 2.401, "bond_order": 0.97, "charge": 0.48}, {"atoms": "Ge2–Si4", "group": "SiH₃", "length_ang": 2.402, "bond_order": 0.97, "charge": 0.47}, {"atoms": "Ge2–O7", "group": "OH₂", "length_ang": 1.94, "bond_order": 0.59, "charge": -0.68, "hydrogen_bonds_accepted": 0}]}], "barrier": {"at_25_C_kJ_per_mol": {"ωB97M-V": 151.1, "PBE0-D3(BJ)": 149.3, "r²SCAN-D4": 142.3, "LC-ωPBE-D3(BJ)": 156.5, "ωB97M-V in C-PCM": 152.8}, "range_over_the_methods_kJ_per_mol": 14.2, "that_range_as_percent_of_ωB97M-V's_barrier": 9, "by_ωB97M-V_it_runs": "from the separate reactants to saddle 1", "its_parts_by_ωB97M-V_kJ_per_mol": {"energy_in_a_vacuum": 63.9, "the_continuum": 35.6, "zero_point_energy": -0.8, "thermal_enthalpy": 1.3, "minus_T_times_entropy": 51.0}, "the_same_rise_by_the_structures'_B3LYP-D4_kJ_per_mol": 146.9}, "rates": [{"celsius": 25, "barrier_by_ωB97M-V_kJ_per_mol": 151.1, "log10_of_the_rate_per_second_with_1_mol_per_L_of_etchant": {"ωB97M-V": -13.7, "PBE0-D3(BJ)": -13.4, "r²SCAN-D4": -12.1, "LC-ωPBE-D3(BJ)": -14.6, "ωB97M-V in C-PCM": -14.0}, "log10_of_the_dilute_rate_constant_from_the_separate_reactants_by_ωB97M-V_L_per_mol_s": -13.7}, {"celsius": 80, "barrier_by_ωB97M-V_kJ_per_mol": 160.2, "log10_of_the_rate_per_second_with_1_mol_per_L_of_etchant": {"ωB97M-V": -10.8, "PBE0-D3(BJ)": -10.6, "r²SCAN-D4": -9.5, "LC-ωPBE-D3(BJ)": -11.6, "ωB97M-V in C-PCM": -11.1}}, {"celsius": 160, "barrier_by_ωB97M-V_kJ_per_mol": 173.3, "log10_of_the_rate_per_second_with_1_mol_per_L_of_etchant": {"ωB97M-V": -7.9, "PBE0-D3(BJ)": -7.7, "r²SCAN-D4": -6.9, "LC-ωPBE-D3(BJ)": -8.6, "ωB97M-V in C-PCM": -8.1}}], "net_reaction": {"about": "That bond's reaction with the neutral reagent, between separate molecules in the continuum with no explicit water, each at 1 mol/L but for water, which is pure. Against eight measured equilibria, ωB97M-V's net reactions are 28 kJ/mol (109%) too favourable for the four in which HF replaces a borate's OH, and 6 (47%) off on average for the rest.", "smiles": "O + [SiH3][GeH]([SiH3])[SiH3] >> [H][H] + [OH][Ge]([SiH3])([SiH3])[SiH3]", "free_energy_at_25_C_kJ_per_mol": {"ωB97M-V": 17.2, "PBE0-D3(BJ)": 22.4, "r²SCAN-D4": 12.1, "LC-ωPBE-D3(BJ)": 21.8, "CCSD(T)": 21.6, "ωB97M-V in C-PCM": 13.3}, "energy_without_thermal_terms_by_ωB97M-V_kJ_per_mol": 30.3}, "starts_in_the_search": 10129, "series": ["Ge–H, with H or SiH₃ on the centre, in which what changes is the number of SiH₃ groups on the centre", "Ge–H, with OH or SiH₃ on the centre, in which what changes is the number of SiH₃ groups on the centre", "Ge–H, with F or SiH₃ on the centre, in which what changes is the number of SiH₃ groups on the centre", "Ge–H, with SiH₃ or GeH₃ on the centre, in which what changes is the number of GeH₃ groups on the centre", "M–H with three M′H₃ groups, in which what changes is the elements M and M′", "Ge(SiH₃)₃–H with each etchant"], "structures_ang": {"the separate cluster": ["Si 1.517 1.681 0.146", "Ge -0.335 0.299 -0.470", "Si 0.434 -1.801 -1.315", "Si -1.781 -0.033 1.405", "H 1.044 3.000 0.644", "H 2.298 1.022 1.225", "H 2.415 1.908 -1.017", "H -1.134 1.016 -1.584", "H 1.203 -2.516 -0.263", "H -0.711 -2.656 -1.726", "H 1.320 -1.600 -2.492", "H -2.950 -0.870 1.029", "H -2.279 1.270 1.921", "H -1.041 -0.719 2.496"], "the reactants' complex": ["Si -3.837 0.188 0.034", "Ge -1.464 -0.113 -0.033", "Si -0.786 -0.714 -2.247", "Si -0.825 -1.819 1.517", "H -0.797 1.223 0.366", "O 1.231 2.235 -1.572", "O 2.591 0.933 0.186", "O 1.327 1.030 2.429", "O 2.908 -1.510 -0.559", "H -4.516 -1.077 -0.349", "H -4.283 0.568 1.401", "H -4.260 1.254 -0.912", "H -1.489 -1.961 -2.647", "H 0.677 -0.958 -2.315", "H -1.139 0.355 -3.216", "H 0.617 -2.151 1.380", "H -1.615 -3.048 1.243", "H -1.086 -1.393 2.917", "H 2.049 1.444 -0.515", "H 1.634 3.090 -1.791", "H 0.357 2.453 -1.207", "H 2.690 -0.044 -0.102", "H 2.090 0.972 1.076", "H 0.443 1.405 2.280", "H 1.749 1.623 3.072", "H 2.117 -2.047 -0.383", "H 3.618 -1.938 -0.053"], "saddle 1": ["Si 0.738 2.202 1.719", "Ge -0.099 0.478 0.270", "Si 1.400 -1.199 -0.558", "Si -2.471 0.253 0.012", "H 0.168 1.690 -1.067", "O -1.255 -1.385 -2.870", "O -0.386 1.108 -3.235", "O 1.970 -1.011 3.468", "O -0.390 -0.905 2.184", "H 2.211 2.298 1.565", "H 0.398 1.886 3.127", "H 0.113 3.490 1.328", "H 1.837 -0.879 -1.937", "H 2.579 -1.240 0.344", "H 0.712 -2.511 -0.526", "H -2.816 -1.187 0.084", "H -3.129 0.977 1.128", "H -2.911 0.824 -1.281", "H -0.700 0.159 -3.172", "H -0.749 -2.059 -3.350", "H -2.172 -1.508 -3.163", "H 0.455 1.080 -3.722", "H -0.055 1.422 -1.908", "H 2.107 -0.245 4.048", "H 2.668 -0.938 2.797", "H -0.681 -1.815 2.010", "H 0.457 -0.986 2.703"], "the products' complex": ["Si 1.499 1.031 1.064", "Ge -0.855 0.531 1.090", "Si -1.554 -1.245 2.546", "Si -2.309 2.441 0.992", "H 2.168 -3.452 0.975", "O 0.490 -2.099 -1.274", "O -1.175 -0.263 -0.651", "O 1.889 -0.216 -2.745", "O -0.448 1.252 -2.578", "H 2.274 -0.223 0.906", "H 1.785 1.949 -0.064", "H 1.845 1.684 2.351", "H -2.999 -1.511 2.341", "H -0.763 -2.463 2.247", "H -1.308 -0.808 3.942", "H -3.708 1.987 0.804", "H -1.897 3.308 -0.139", "H -2.177 3.176 2.273", "H 1.108 -1.527 -1.789", "H 1.003 -2.423 -0.516", "H -0.559 -1.068 -0.843", "H -0.964 0.389 -1.421", "H 1.620 -3.159 1.416", "H 2.207 -0.473 -3.626", "H 2.661 0.178 -2.305", "H -0.276 2.158 -2.276", "H 0.442 0.847 -2.720"]}, "run_times": ["search by a learned potential (OrbMol-v2) plus a model of solvation (27 atoms): 931 s on 32 vCPUs (Intel Xeon).", "convergence of saddles, with the descents to their ends, by B3LYP-D4 in C-PCM water, in PySCF (27 atoms): 674 s on 8 vCPUs (AMD EPYC).", "relaxation of the lowest candidates by B3LYP-D4 in C-PCM water, in PySCF, 3 runs (27 atoms): 137 to 428 s each on 8 vCPUs (AMD EPYC).", "vibrations by B3LYP-D4 in C-PCM water, in PySCF, 5 runs (14 to 27 atoms): 105 to 1,498 s each on 16 vCPUs (AMD EPYC, Intel Xeon).", "search by a learned potential (OrbMol-v2) plus a model of solvation, 3 runs (13 to 15 atoms): 23 to 310 s each on 16 vCPUs (AMD EPYC).", "relaxation of the lowest candidates by B3LYP-D4 in C-PCM water, in PySCF, 5 runs (2 to 15 atoms): 12 to 122 s each on 4 vCPUs (AMD EPYC).", "vibrations by B3LYP-D4 in C-PCM water, in PySCF, 3 runs (2 to 13 atoms): 4 to 149 s each on 4 vCPUs (AMD EPYC, Intel Xeon).", "search by a learned potential (OrbMol-v2) plus a model of solvation, 2 runs (2 to 3 atoms): 10 to 13 s each on 4 vCPUs (AMD EPYC).", "def2-TZVPD single points in PySCF, in four functionals in SMD water, and in ωB97M-V also in C-PCM and a vacuum, 8 runs (2 to 27 atoms): 5 to 851 s each on 4 vCPUs (AMD EPYC, Intel Xeon)."]}